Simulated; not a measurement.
{"formula": "Sc4CuC2Sb", "space_group": "P-6m2", "property": "plasma frequency and Fermi velocity", "method": {"name": "r²SCAN", "program": "The DFT code and BoltzTraP2 26.3.1", "known_error": "In our tests on 28 metals, its plasma frequencies missed the measured ones by 13% in the median and were mostly too high, most of all in the magnets Fe and FeSn, at 1.7 and 2.6 times the measured."}, "notes": ["BoltzTraP2 interpolated the bands from 120 irreducible k-points. The sums over the Fermi surface are at 300 K, without spin–orbit coupling. The plasma frequency is Drude's, unscreened. All electrons are taken to have one mean free path λ, which isn't calculated. Correlations that make electrons heavier are left out.", "These are the figures of the magnetic order that is given, and can change much with that order."], "caution": "The crystal's structure or ground state is in some doubt; see the notes after the results.", "structure": {"cell": {"a": 3.389, "c": 13.632}, "sites": [["Sc", "2g", 0, 0, 0.3229], ["Sc", "2h", "1/3", "2/3", 0.1462], ["Cu", "1a", 0, 0, 0], ["C", "2i", "2/3", "1/3", 0.2382], ["Sb", "1d", "1/3", "2/3", 0.5]], "relaxed_in": "r²SCAN", "starting_structure": "a calculated one from the Open Quantum Materials Database"}, "values": {"plasma_frequency_eV": 4.03, "rms_fermi_velocity_1e5_m_per_s": 5.59, "resistivity_times_mean_free_path_1e-16_ohm_m2": 19.6, "lowest_plasma_frequency_eV": 1.05, "highest_plasma_frequency_eV": 4.88, "resistivity_times_mean_free_path_along_best_axis_1e-16_ohm_m2": 13.6, "resistivity_times_mean_free_path_along_worst_axis_1e-16_ohm_m2": 166, "spin_polarisation_of_current_percent": -6}, "ground_state": {"method": "r²SCAN", "program": "dft", "energy_above_hull_meV_per_atom": 114, "magnetic_order": "ferromagnetic", "kind_of_order_is_decided_in_this_method": false}, "notes_on_the_results": {"notes": ["The plasma frequency is 4.88 eV in the ab plane and 1.05 along c, with a root mean square of 4.03.", "The resistivity times λ is 13.6 × 10⁻¹⁶ Ω m² in the ab plane and 166 along c, with a harmonic mean of 19.6.", "The mean plasma frequency is 2.76 eV for the majority spin and 2.94 eV for the minority spin, which add in squares. In these sums the two spins have 0.19 and 0.15 states per eV and atom, with root-mean-square velocities of 5.14 and 6.11 × 10⁵ m/s. With one relaxation time, the current's spin polarisation is 6%, in favour of the minority spin.", "The remaining notes are on the crystal's structure and ground state.", "The magnetic order is undecided, since a rougher run with opposed spins, which are slight within the atomic spheres, ended near or below parallel spins and wasn't followed up. DFT often gives a metal weak moments that the real one lacks, so this one's may not be real."]}, "run_times": {"this_property": ["r²SCAN single point with band energies, 3 runs (8 atoms, 900 k-points, spin-polarised): from 14 s (bands at 72 k-points) to 35 s (bands at 320 k-points) on 16 vCPUs, summing to 75 s.", "BoltzTraP2, band interpolation and Boltzmann transport, 2 runs (8 atoms, 9 bands): 10 s (120 irreducible k-points) and 11 s (72 irreducible k-points) on 4 vCPUs (AMD EPYC).", "Together these used 21 vCPU-minutes."]}}